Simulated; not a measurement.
{"formula": "FeTe2", "space_group": "Pnnm", "property": "the gap's shift by zero-point motion and by warming, and its slope", "method": {"name": "the gap with temperature, starting from the crystal as relaxed in r²SCAN", "program": "VASP 6.6.1; our DFT code; the learned potential PET-OMAD; the learned potential PET-MAD", "settings": {"functional": "r2SCAN"}, "run_in": "r²SCAN", "by_quantity": ["band gap: r²SCAN's gap plus its shift to 300 K, by r²SCAN's harmonic phonons, and in part a learned potential's expansion of a structure that it relaxed and DFT didn't", "slope of the gap with temperature, zero-point shift of the gap: r²SCAN's harmonic phonons, and in part a learned potential's expansion of a structure that it relaxed and DFT didn't"], "in_general": "Second-order perturbation theory (Allen, Heine and Cardona, non-adiabatic) shifts the ground state's band edges by PBEsol's or r²SCAN's harmonic phonons, corrected for long polar waves. Thermal expansion comes from a learned potential, which relaxes the crystal itself, and its effect from the ground state's method. Anharmonicity, spin–orbit coupling and excitons are omitted. PBE's zero-point shifts mostly lie within 25% of measured ones (Miglio and others, 2020), and slopes are usually too gentle. A run that names no functional takes r²SCAN where the tool allows that for the crystal, and otherwise PBEsol. In our tests on 15 crystals, r²SCAN's zero-point shifts were 40% over measured ones at the median. PBEsol's shifts are ABINIT's or Quantum ESPRESSO 7.5's, with our own pseudopotentials. r²SCAN's are VASP's, from displaced supercells. Our scripts join the sums and work out α, the expansion, supercells' force constants and, outside ABINIT, the longest waves."}, "structure": {"cell": {"a": 5.246, "b": 6.246, "c": 3.88}, "sites": [["Fe", "2a", 0, 0, 0], ["Te", "4g", 0.2241, 0.363, 0]], "relaxed_in": "r²SCAN", "starting_structure": "a calculated one from the Materials Project"}, "values": {"zero-point_shift_of_the_gap_with_r²SCAN's_phonons_in_meV": -50, "shift_of_the_gap_at_300_K_from_the_static_crystal's_with_r²SCAN's_phonons_in_meV": -108, "change_of_the_gap_with_temperature_near_300_K_with_r²SCAN's_phonons_in_meV/K": -0.29, "change_of_the_gap_with_temperature_near_300_K_at_a_fixed_lattice_with_r²SCAN's_phonons_in_meV/K": -0.191, "zero-point_shift_of_the_gap_at_a_fixed_lattice_with_r²SCAN's_phonons_in_meV": -40, "shift_of_the_gap_at_300_K_at_a_fixed_lattice_with_r²SCAN's_phonons_in_meV": -76, "band_gap_at_300_K_with_r²SCAN's_phonons_in_eV": 0.32, "Fröhlich_coupling_α_of_the_more_strongly_coupled_carrier_with_r²SCAN's_phonons": 0.3}, "notes_on_the_results": {"notes": ["The gap with temperature, by the non-adiabatic theory of Allen, Heine and Cardona in VASP, with r²SCAN's electrons and harmonic phonons in the ground state's own cell. Between the ground state's band edges this calculation has a gap of 0.41 eV.", "At a fixed lattice, zero-point motion moves the valence edge (at a point near k = (0.29, 0, 0)) by +24 meV and the conduction edge (at the zone-boundary point k = (0, 0.5, 0.5)) by −16, and so the gap by −40. At 300 K these are +48, −28 and −76 meV.", "For comparison, the long-range field of polar phonons alone would bind a hole by 6 meV (α = 0.17, with ⟨√m⟩² = 0.45 electron masses), and an electron by 11 meV (α = 0.31, with ⟨√m⟩² = 1.5 electron masses). That is Fröhlich's αħω, with ε∞ = 20.0, ε₀ = 27.0 and a mean polar phonon of 35 meV. The Born charges and ε∞ are by perturbation theory in our DFT code, with r²SCAN.", "The phonons' mean energy is 22 meV. The atoms' root mean square displacements along one axis at 0 and 300 K are, in pm: Fe 3.7 and 6.1; Te 3.2 and 6.3.", "The thermal expansion is by the quasi-harmonic approximation to first order, in the learned potential PET-OMAD, on a structure that the potential relaxed and DFT didn't. Put on the ground state's own cell, it changes the volume by +0.38% at 0 K and +0.89% at 300 K, by which temperature it has changed a by +0.53%, b by +0.43% and c by −0.08%. In r²SCAN that moves the gap by −10 and −32 meV, with a slope of −0.099 meV/K near 300 K. A second learned potential, PET-MAD, gives its own expansion, likewise of a structure that it relaxed, by which the gap in r²SCAN moves by −9 and −25 meV, with a slope of −0.073 meV/K. Such potentials' expansions are typically 10 to 20% off measurement, and they often err on which axis expands more.", "In all, the gap lies −50 meV from the static crystal's at 0 K, and −108 meV at 300 K. Near 300 K it changes by −0.290 meV/K: −0.191 by vibrations and −0.099 by expansion. With r²SCAN's static gap of 0.43 eV, that leaves 0.32 eV at 300 K.", "The phonons were calculated in one supercell, of 72 atoms and with one wave vector for its electrons, and interpolated to a mesh of 14×12×20, with a correction for longer polar waves. Halving that mesh moves the shifts at 0 and 300 K by 3 and 2 meV, and the slope by 0.01 meV/K. The gap is narrower than any on which the supercell's one wave vector has been tested, so that may screen the vibrations wrongly. Spin–orbit coupling is left out, which with Te can change an edge and its shift."], "on_the_method": {"caveats": ["A second learned potential, PET-MAD, gives its own expansion, likewise of a structure that it relaxed, by which the gap in r²SCAN moves by −9 and −25 meV, with a slope of −0.073 meV/K. Such potentials' expansions are typically 10 to 20% off measurement, and they often err on which axis expands more."]}}, "run_times": {"this_calculation": ["Our DFT code, r²SCAN single point, 8 runs (6 atoms): from 6 s (200 k-points) to 10 s (280 k-points) on 4 vCPUs, summing to 62 s.", "Our DFT code, r²SCAN DFPT permittivity and Born charges with their ground state (6 atoms, 200 k-points, further k-points of its own for the field's response): 18 s on 16 vCPUs (AMD EPYC).", "The learned potential PET-OMAD, relaxation, and quasi-harmonic phonons in supercells (6-atom unit cell): 99 s on 4 vCPUs (Intel Xeon).", "Our DFT code, r²SCAN single point with band energies, 9 runs (6 atoms, 200 k-points): from 6 s (bands at 58 k-points) to 8 s (bands at 10 k-points) on 4 vCPUs, summing to 64 s.", "The learned potential PET-MAD, relaxation, and quasi-harmonic phonons in supercells (6-atom unit cell): 2.1 min on 4 vCPUs (Intel Xeon)."]}}